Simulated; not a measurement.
{"formula": "CoPd2Se2", "space_group": "Ibam", "property": "surface energy and work function", "of": {"face": "(1 1 0)", "terminations": ["half a plane of Se, with 2 Pd at 0.77 Å beneath it as cut", "half a plane of Se, with Pd at 0.47 Å beneath it as cut"]}, "method": {"name": "r²SCAN on a slab", "program": "dft", "known_error": "In our r²SCAN tests on four faces of Fe and Ni, work functions were 0.25 to 1.0 eV too low, and Fe's mean surface energy matched measurement; other magnets' are untested."}, "notes": ["The slab was started in the crystal's magnetic order, and no other was tried at the face.", "The surface stress is rough: in our test on one face of a metal, it went from 0.8 to 1.9 N/m with the mesh and the thickness.", "The moments are sizes, for each element's outermost atoms, however deep those lie. Each is within a sphere whose radius is about 0.4 of its atom's shortest bond, so a change in that bond at the face changes the value by that alone.", "The cut leaves half of one plane on each side, and a face that ends in a whole plane can have very different values.", "The cut breaks 18.0 Pd–Se (2.49 to 2.89 Å), 9.8 Pd–Pd (2.82 to 2.90 Å), 6.6 Co–Pd (2.87 to 2.88 Å) and 3.3 Co–Se (2.34 Å) bonds per nm², for the two new faces together.", "The slab's two sides differ, so its energy and stress are their means, and any pair of numbers is in the order of the terminations.", "The slab is bare and stoichiometric. A learned potential (PET-OMat) chose its cut and starting positions, from which r²SCAN relaxed it, with its middle held. A reconstruction may have been missed, and no other thickness was tried.", "The remaining notes are on the crystal's structure and ground state.", "r²SCAN can give a metal moments that are too large, or that the real one lacks, and can choose the wrong order.", "r²SCAN puts the magnetic metals Cr, Fe and Co too low in energy beside many of their compounds, so this crystal's energy above the hull may be too high."], "caution": "The crystal's structure or ground state is in some doubt; see the notes after the results.", "values": {"mean_surface_energy_J_per_m2": 0.89, "work_function_eV": [4.78, 4.88], "mean_tensile_surface_stress_averaged_over_directions_N_per_m": 0.6, "outer_atoms_move_out_from_slab_middle_A": [{"Se": -0.08}, {"Se": 0.02}], "moment_within_spheres_of_topmost_atoms_μB": [{"Co": {"least": 1.08, "greatest": 1.51}}, {"Co": {"least": 1.48, "greatest": 1.88}}], "their_moment_within_spheres_in_the_crystal_μB": [{"Co": 1.02}, {"Co": 1.02}]}, "structure": {"cell": {"a": 6.036, "b": 10.611, "c": 5}, "sites": [["Co", "4a", 0, 0, 0.25], ["Pd", "8j", 0.122, 0.3868, 0], ["Se", "8j", 0.2122, 0.141, 0]], "relaxed_in": "r²SCAN", "starting_structure": "a calculated one from the Materials Project", "slab": {"atoms": 80, "thickness_A": 10.5, "surface_cell": {"a": 9.67, "b": 13.19, "gamma": 106.9}}}, "ground_state": {"method": "r²SCAN", "program": "dft", "energy_above_hull_meV_per_atom": 62, "magnetic_order": "antiferromagnetic"}, "notes_on_the_results": {"notes": ["Another cut of this face gives 0.91 J/m², as the mean of its two sides.", "Another cut of this face gives 0.83 J/m².", "The remaining notes are on the crystal's structure and ground state.", "A non-collinear magnetic order, of which none was calculated, is likely to be lower.", "In its magnetic order, a distortion shifts atoms by up to 0.01 Å, which is averaged out in the structure that is given."]}, "run_times": {"this_property": ["The learned potential PET-OMat, first guess at the structure, which DFT may not use (20 atoms): 12 s on 4 vCPUs (AMD EPYC).", "The learned potential PET-OMat, screening and relaxations of candidate slabs, 3 runs (at most 96 atoms): from 96 s (1 face) to 4.2 min (9 faces) on 16 vCPUs (AMD EPYC), summing to 7.5 min.", "r²SCAN relaxation in a fixed cell, 5 runs (spin-polarised, cell with vacuum): from 1.8 min (40 atoms, 25 k-points, 5 steps) to 31 min (40 atoms, 36 k-points, 10 steps) on 16 vCPUs (AMD EPYC), summing to 62 min.", "r²SCAN single point, 9 runs (spin-polarised): from 2.1 min (40 atoms, 49 k-points, cell with vacuum) to 13 min (80 atoms, 30 k-points, cell with vacuum) on 16 vCPUs (AMD EPYC), summing to 45 min.", "Together these used 31 vCPU-hours.", "These runs were for 5 cuts of its faces together."]}}